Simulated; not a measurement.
{"formula": "Rb3Ni2PaO6", "space_group": "C2/m", "property": "effective masses", "method": {"name": "r²SCAN+U without spin–orbit coupling or phonons, as the bare bands' conductivity masses, averaged over each edge's carriers at 300 K", "program": "The DFT code and BoltzTraP2 26.3.1"}, "notes": ["A carrier's mass is the harmonic mean over directions.", "The distance to the next band is the least at one k-point, among the states within 0.1 eV of the edge.", "A density-of-states mass is that of one band with both spins which would hold as many carriers.", "The moments are held in their order, which a real crystal may have lost at 300 K. Another order, even of nearly the same energy, can halve or double a heavy mass.", "Values are capped at 50 mₑ. A heavier mass is only rough, and the interpolation's noise can make it far too light.", "These masses can depend strongly on the U, and with the same U two codes differed by a quarter in one of our tests. Real carriers in such a crystal may hop as small polarons, which are left out.", "In reality an actinide's 5f bands are much changed by spin–orbit coupling and by correlation, which are left out, so the figures for any edge that is made of them are only a rough guide.", "Coordinates of k are in the reciprocal axes of the conventional cell.", "The remaining notes are on the crystal's structure and ground state.", "Few compounds of Pa have been made, so a missing competing phase is likelier than usual.", "In our tests on oxides of divalent Mn or Ni, the gap in r²SCAN with a U was mostly too narrow, by up to 1.8 eV.", "With spin–orbit coupling a gap in r²SCAN+U is usually too narrow, so it needn't be nearer the real one than the gap without.", "r²SCAN+U can choose the wrong magnetic order, or give one to a crystal that really has none."], "caution": "Some of these results are doubtful; see the notes after them.", "structure": {"cell": {"a": 5.652, "b": 9.82, "c": 6.693, "beta": 106.15}, "sites": [["Rb", "2a", 0, 0, 0], ["Rb", "4g", 0, 0.3266, 0], ["Ni", "4h", 0, 0.1667, 0.5], ["Pa", "2d", 0, 0.5, 0.5], ["O", "4i", 0.2236, 0, 0.6751], ["O", "8j", 0.2256, 0.3325, 0.6727]], "relaxed_in": "r²SCAN+U (U = 2.4 eV on Ni)", "starting_structure": "a calculated one from the Alexandria database"}, "values": {"electron_mass_mₑ": 16, "electron_masses_by_direction_mₑ": {"along [101]": 6.5, "along b": "over 50", "at 10° from [10−1]": "over 50"}, "electron_density_of_states_mass_mₑ": 15, "effective_density_of_conduction_states_at_300_K_per_cm3": 1.5e+21, "conduction_bottom_at": "zone-boundary point k = (0, 0, 0.5)", "distance_to_the_next_conduction_band_of_its_spin_eV": 0.1, "distance_to_the_conduction_bottom_of_the_other_spin_eV": 0.01, "hole_mass_mₑ": 4.0, "hole_masses_by_direction_mₑ": {"at 3° from the normal to the bc plane": 3.0, "along b": 3.5, "at 3° from c": 7.0}, "hole_density_of_states_mass_mₑ": 3.2, "effective_density_of_valence_states_at_300_K_per_cm3": 1.4e+20, "valence_top_at": "zone-boundary point k = (0, 1, 0)", "distance_to_the_next_valence_band_of_its_spin_eV": 0.02, "distance_to_the_valence_top_of_the_other_spin_eV": 0.27}, "ground_state": {"method": "r²SCAN+U", "program": "dft", "energy_above_hull_meV_per_atom": 130, "magnetic_order": "ferromagnetic", "kind_of_order_is_decided_in_this_method": false}, "notes_on_the_results": {"notes": ["Electrons, whose edge lies at the zone-boundary point k = (0, 0, 0.5): 6.53 mₑ along [101], 51 along b and 62 at 10° from [10−1], with a harmonic mean of 15.9. Their density-of-states mass, that of one band with both spins which would hold as many carriers as all their valleys do, is 15.1 mₑ. At the edge's own wavevector, the next band of its spin lies 0.18 eV higher. Among the states within 0.1 eV of the edge, that vertical distance falls to about 0.10 eV. The other spin's edge lies about 0.01 eV higher.", "HSE06 puts the conduction bottom at Γ, so the electrons' masses may differ from these.", "The remaining notes are on the crystal's structure and ground state.", "The magnetic order is undecided, since the lowest states are too close to rank with confidence."], "on_the_method": {"known_error": "We have no test on magnets or on bands as narrow as its electrons' and holes', whose masses depend strongly on the functional and the U, and whose real carriers often hop as small polarons."}}, "run_times": {"this_property": ["r²SCAN+U single point with band energies, 5 runs (12 atoms, 240 k-points, spin-polarised): from 19 s (bands at 110 k-points) to 75 s (bands at 320 k-points) on 16 vCPUs, summing to 4.2 min.", "BoltzTraP2, band interpolation and Boltzmann transport (12 atoms, 13 bands, 491 irreducible k-points): 20 s on 4 vCPUs (AMD EPYC).", "Together these used 68 vCPU-minutes."]}}